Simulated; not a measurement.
{"material": "amorphous Ti₅₁Al₄₉ oxide", "nominal_atomic_percent": {"Al": 17.79, "O": 63.7, "Ti": 18.51}, "how_its_cells_were_made": "The learned potential PET-MAD-S 1.6 cooled 6 melts of about 101 atoms (starting temperature 3100 to 3300 K) at 67 to 73 K/ps, with its pressure corrected to DFT's, to 45% of their starting temperature, and then to 300 K in a few ps. VASP, in r²SCAN+rVV10 without spin, then relaxed each glass's atoms and volume at 0 K. Springs kept the hot anions from pairing. So fast a quench leaves more disorder than a real glass has, and the composition may really crystallise or unmix.", "cell": "Number 6 of 6. One cell's values scatter about the glass's.", "atoms_in_the_cell": {"Al": 18, "O": 63, "Ti": 18}, "structure": {"method": "A learned potential's quench, last relaxed in r²SCAN+rVV10 by our DFT code.", "cubic_cell_side_angstrom": 10.229, "positions_angstrom": {"Al": [[3.88, 1.27, 3.27], [7.52, 1.39, 7.8], [4.56, 5.46, 5.01], [6.33, 6.42, 2.58], [6.15, 0.5, 0.5], [1.21, 4.77, 2.2], [2.17, 3.07, 4.94], [2.59, 7.32, 1.94], [4.96, 9.01, 2.72], [7.28, 0.86, 2.93], [2.26, 1.0, 0.27], [7.6, 5.06, 4.89], [7.43, 8.33, 4.74], [10.07, 3.12, 0.17], [6.24, 7.25, 7.04], [2.19, 3.93, 9.27], [1.05, 6.08, 7.13], [9.34, 0.15, 0.37]], "O": [[0.42, 3.27, 8.67], [10.11, 9.57, 1.93], [0.06, 5.96, 2.65], [1.28, 4.11, 0.57], [3.87, 2.92, 2.39], [6.11, 4.24, 5.4], [2.3, 9.68, 9.64], [5.14, 5.25, 3.24], [7.66, 10.13, 4.31], [0.93, 2.54, 6.08], [3.88, 7.02, 4.45], [7.9, 3.17, 7.89], [2.35, 5.17, 7.97], [3.59, 3.98, 5.36], [5.05, 1.59, 4.68], [8.72, 1.49, 6.39], [4.8, 6.09, 6.74], [0.39, 1.41, 0.33], [7.7, 7.62, 8.22], [7.84, 0.65, 1.23], [2.83, 2.25, 9.34], [3.06, 7.35, 9.17], [3.03, 9.32, 6.3], [7.63, 5.29, 3.06], [3.93, 8.34, 1.46], [4.61, 9.92, 8.07], [0.43, 7.49, 8.0], [8.85, 7.9, 3.7], [8.35, 3.69, 0.05], [6.27, 8.01, 3.28], [6.07, 3.68, 0.95], [2.8, 5.59, 2.17], [0.45, 0.0, 7.26], [7.58, 2.57, 3.18], [6.12, 8.98, 0.14], [5.59, 0.47, 2.31], [6.35, 1.66, 9.34], [5.96, 8.76, 6.01], [3.79, 4.69, 9.98], [9.87, 8.91, 9.79], [3.51, 1.55, 6.81], [8.19, 7.19, 1.0], [8.87, 3.89, 5.11], [2.5, 0.68, 2.02], [0.89, 9.73, 4.94], [9.61, 3.47, 2.02], [4.35, 0.6, 0.07], [8.4, 0.19, 8.77], [5.28, 7.53, 8.63], [1.77, 8.32, 3.17], [1.21, 3.75, 3.66], [5.68, 6.33, 0.97], [6.39, 5.45, 8.93], [7.2, 6.64, 5.55], [5.07, 3.35, 7.98], [9.87, 5.1, 6.98], [1.2, 7.32, 0.86], [4.06, 9.69, 4.05], [1.57, 6.78, 5.65], [9.88, 1.19, 3.74], [8.64, 8.85, 6.18], [6.02, 1.27, 6.84], [2.42, 1.41, 4.38]], "Ti": [[1.13, 10.2, 3.08], [4.78, 10.18, 5.93], [5.1, 2.87, 6.05], [7.68, 3.82, 1.86], [2.52, 8.06, 4.92], [9.69, 3.36, 7.1], [6.82, 7.21, 10.02], [9.69, 2.97, 3.79], [9.65, 7.55, 2.2], [4.48, 1.53, 8.56], [9.3, 0.14, 5.4], [1.82, 0.59, 6.32], [4.25, 8.9, 9.58], [1.33, 8.13, 9.51], [6.68, 3.73, 9.23], [4.34, 4.46, 1.69], [4.17, 5.89, 8.55], [9.13, 8.79, 8.02]]}}, "density": {"method": "The volume that VASP's r²SCAN+rVV10 gave after the learned potential's quench.", "known_error": "It was 4% from the measured density (root mean square) in 45 oxide glasses and dense films.", "g_per_cm3": 3.65}, "thermal_conductivity": {"method": "Calculated by the harmonic theory of Allen and Feldman, in r²SCAN+rVV10 without spin, by our plane-wave PAW DFT code. That relaxed the cell's atoms again at its volume, to 0.003 eV/Å, and found its force constants by perturbation theory, at 500 eV and Γ. They were interpolated to 4×4×4 wavevectors, with the long-ranged forces of the Born charges. A mode's diffusivity sums its couplings to the others by the heat flux, and we gave that sum's delta function a Gaussian's standard deviation of 1.4 meV, which is four spacings of the lower half of the modes. The modes have Bose–Einstein statistics, and the structure is frozen at every temperature. Anharmonicity, the long free paths of sound waves, any electrons' heat and a film's interfaces are left out.", "known_error": "It usually reads low, and it failed its check on films. For about 55 bulk oxide glasses at room temperature, it gave a median 0.8 of the measured value, and 0.65 to 1.1 for eight in ten. About a quarter of those were measured as diffusivities, which we multiplied by our own heat capacities. For 19 oxide and nitride films the median was 0.8 too, but that range was 0.5 to 1.6, and it predicted the changes between one laboratory's films no better than assuming none. In–Zn and In–Ga–Zn oxides read 0.45 to 0.75, and no oxide of Hf or Zr could be checked. Other temperatures are nearly unchecked, and the cold values can be much lower still, as Si₃N₄'s was at 100 K.", "at_300_k_w_per_m_k": 1.36, "along_x_y_and_z_at_300_k_w_per_m_k": [1.35, 1.34, 1.38], "by_temperature_w_per_m_k": {"100 K": 0.54, "150 K": 0.842, "200 K": 1.07, "250 K": 1.24, "300 K": 1.36, "400 K": 1.51, "500 K": 1.6, "600 K": 1.65}}, "dielectric_response": {"method": "Perturbation theory in r²SCAN+rVV10 by our DFT code, on a shifted 2×2×2 mesh, with the ions' part from the harmonic modes at Γ. One soft mode can dominate that part in a cell.", "known_error": "These weren't themselves checked against measurements. In 356 oxide cells both constants were a median 2% above those of a method in VASP, whose static constant erred by about 25% against measured oxides. That one was 1.6 to 1.8 times too high for five of nine films with much La or Zr, and only 0.4 to 0.6 of the four highest measured constants, those of Nb₂O₅, SrTa₂O₆, LaLuO₃ and a bismuth borate.", "electronic_dielectric_constant": 4.21, "static_dielectric_constant": 16.7, "mean_born_charges_e": {"Al": 3.18, "O": -2.21, "Ti": 4.56}}, "run_times": ["r²SCAN+rVV10 relaxation, perturbation theory with a field and Allen–Feldman sums in our DFT code (99 atoms): 400 s on 16 vCPUs (AMD EPYC)."]}